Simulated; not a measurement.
{"formula": "CaTiO3", "space_group": "R-3c", "property": "Bader charges", "method": {"name": "r²SCAN, with Bader's analysis of the density", "program": "our DFT code", "known_error": "In our tests on over 100 crystals, our DFT code's and VASP's mean charges of an element differed by 0.01 e in the median, and by about 0.3 e at most, in perchlorates, where our DFT code's match a calculation with all the electrons."}, "notes": ["A Bader charge is not an oxidation state: in a salt it's usually smaller, and in an alloy it also counts how the atoms share the space.", "Our own script averages the atoms' charges, and gives any maximum of the density on a bond between two like atoms of a non-metal or metalloid to those atoms.", "The remaining notes are on the crystal's structure and ground state.", "The gap in r²SCAN is typically 20 to 30% too narrow, by our tests."], "values": {"mean_charges_e": {"Ca": 1.61, "Ti": 2.35, "O": -1.32}, "mean_basin_volumes_Å3": {"Ca": 11.6, "Ti": 6.6, "O": 12.6}}, "structure": {"cell": {"a": 5.427, "c": 13.179}, "sites": [["Ca", "6a", 0, 0, 0.25], ["Ti", "6b", 0, 0, 0], ["O", "18e", 0.431, 0, 0.25]], "relaxed_in": "r²SCAN", "starting_structure": "a calculated one from the Open Quantum Materials Database"}, "ground_state": {"method": "r²SCAN", "program": "our DFT code", "energy_above_hull_meV_per_atom": 14, "magnetic_order": "none"}, "notes_on_the_results": {"notes": ["The remaining notes are on the crystal's structure and ground state.", "The crystal lies 14 meV per atom above another structure of this formula, a measured one (COD 1567488) in space group Pnma."]}, "run_times": {"this_property": ["Our DFT code, r²SCAN single point with Bader charges (10 atoms, 7×7×7 k-mesh): 10 s on 4 vCPUs (AMD EPYC)."]}}